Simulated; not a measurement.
{"formula": "CuAsP", "space_group": "P2_1/c", "property": "spin–orbit splittings at the band edges", "method": {"name": "r²SCAN with spin–orbit coupling", "program": "dft", "known_error": "In our tests on 11 semiconductors with no atom heavier than tellurium, r²SCAN's split-off energies were typically 5% under the measured ones (in Carrier and Wei, arXiv:cond-mat/0403409), while its gaps are usually too narrow, and its spin splittings have had only one test against measurement (Sakano et al., arXiv:1205.3005)."}, "notes": ["The bands, and so the gap, were made self-consistent with spin–orbit coupling, with no atom moved.", "The crystal has an inversion, which with time reversal keeps every level twofold, so no band's spins are split.", "Coordinates of k are in the reciprocal axes of the conventional cell."], "structure": {"cell": {"a": 5.929, "b": 4.973, "c": 7.771, "beta": 111.3}, "sites": [["Cu", "4e", 0.1603, 0.0477, 0.4378], ["As", "4e", 0.2349, 0.7148, 0.7024], ["P", "4e", 0.4106, 0.1173, 0.0777]], "relaxed_in": "r²SCAN", "starting_structure": "a calculated one, made by putting other elements into a structure from the Materials Project or the Crystallography Open Database and relaxing it with the learned potential PET-OMat"}, "values": {"r²SCAN_gap_without_the_coupling_eV": 0.79, "r²SCAN_gap_with_the_coupling_eV": 0.78, "valence_top_at": "near k = (0.12, 0.35, −0.02)", "conduction_bottom_at": "near k = (0.04, 0, 0.22)", "valence_spin_splitting_meV": 0, "valence_spin_splitting_coefficient_α_eV_Å": 0, "conduction_spin_splitting_meV": 0, "conduction_spin_splitting_coefficient_α_eV_Å": 0}, "ground_state": {"method": "r²SCAN", "program": "dft", "energy_above_hull_meV_per_atom": 23, "magnetic_order": "none"}, "notes_on_the_results": {"notes": ["Without the coupling, neither edge is a threefold level that lies clear of the other bands, so no split-off energy is given.", "The remaining notes are on the crystal's structure and ground state.", "At its size, the gap in r²SCAN is typically 20 to 40% too narrow, by our tests, and can be under half the real one."]}, "run_times": {"this_property": ["r²SCAN+SOC single point with band energies (12 atoms, 72 k-points, with a search for the band edges over many further k-points): 20 s on 16 vCPUs (AMD EPYC)."]}}